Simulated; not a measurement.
{"formula": "HfZr2O", "space_group": "Pnna", "property": "relaxed structure and formation energy", "method": {"name": "r²SCAN", "program": "dft", "known_error": "On compounds other than oxides and halides in our tests, it missed measured formation enthalpies by 0.06 eV per atom and volumes by 1.6% on average. Its competing phases and elements may have used one too. Put on one zero, their energies agreed within 0.13 meV per atom in nine of ten, but about one magnetic run in fifty ended in another state."}, "notes": ["A learned potential took the relaxation's first steps, and DFT finished it. No distortion of lower symmetry was looked for, except any that an order of spins or orbitals brings, so the crystal may be unstable against one.", "The values with spin–orbit coupling rest on a further run, with no atom moved. All the others leave it out.", "The hull is built from a list of measured and predicted phases of these elements, in the same method. Most of those were relaxed by a learned potential and then loosely by DFT, which in a few left the potential's cell as it was.", "In our tests the cohesive energies of 22 transition metals missed by 0.4 eV per atom on average, and a compound carries its elements' errors in proportion.", "The states at the Fermi level are averaged over about 0.1 eV.", "The formation energy is relative to hcp Hf, ω-Zr (lower in r²SCAN than its usual form) and O₂ molecules.", "Our list of phases has no other structure of this formula, so none was compared."], "structure": {"cell": {"a": 5.652, "b": 5.163, "c": 9.758}, "sites": [["Hf", "4d", 0.0965, 0.25, 0.25], ["Zr", "8e", 0.0798, 0.2448, 0.583], ["O", "4c", 0.25, 0, 0.0829]], "relaxed_in": "r²SCAN", "before_relaxation": {"source": "a calculated one from the Alexandria database", "space_group": "Pnna", "cell": {"a": 5.674, "b": 5.198, "c": 9.767}, "sites": [["Hf", "4d", 0.0965, 0.25, 0.25], ["Zr", "8e", 0.0818, 0.2438, 0.5829], ["O", "4c", 0.25, 0, 0.0852]]}}, "values": {"formation_energy_eV_per_atom": -1.482, "energy_above_hull_meV_per_atom": 21, "cohesive_energy_eV_per_atom": 6.63, "band_gap_eV": 0.0, "states_at_fermi_level_per_eV_per_atom": 0.42, "unenhanced_sommerfeld_coefficient_mJ_per_K2_per_mol_of_atoms": 0.99, "density_g_per_cm3": 8.79, "volume_Å3_per_atom": 17.8, "magnetic_order": "none", "formation_energy_with_spin_orbit_eV_per_atom": -1.482, "band_gap_with_spin_orbit_eV": 0.0, "states_at_fermi_level_with_spin_orbit_per_eV_per_atom": 0.42, "dimensions_of_bonding": 3, "is_polar": false, "nearest_neighbours_Å": {"Hf–O": 2.25, "Zr–O": 2.28}, "neighbours": {"Hf": "2 O at 2.25 Å (135° apart), 2 Hf at 3.11 Å and 10 Zr at 3.18 to 3.34 Å", "Zr": "2 O at 2.28 and 2.30 Å (91° apart), 7 Zr at 3.14 to 3.26 Å and 5 Hf at 3.18 to 3.34 Å", "O": "2 Hf at 2.25 Å and 4 Zr (2 at 2.28 and 2 at 2.30 Å) [OHf₂Zr₄ octahedron]"}, "lowest_mixture_of_other_formulas": [{"formula": "Zr2O", "space_group": "P-31m", "share_of_atoms": 0.375, "formation_energy_eV_per_atom": -1.985, "structure_is_from": "OQMD"}, {"formula": "Zr3O", "space_group": "R-3c", "share_of_atoms": 0.333, "formation_energy_eV_per_atom": -1.52, "structure_is_from": "the Materials Project"}, {"formula": "Hf6O", "space_group": "P-31c", "share_of_atoms": 0.292, "formation_energy_eV_per_atom": -0.865, "structure_is_by_analogy": true}], "energy_above_that_mixture_meV_per_atom": 21}, "notes_on_the_results": {"notes": ["The relaxed crystal is itself among the listed phases, one from Alexandria.", "No lower state came from starting with parallel spins."]}, "run_times": {"relaxation_and_ground_state": ["The learned potential PET-MAD, first guess at the structure, which DFT may not use (16 atoms): 11 s on 4 vCPUs (Intel Xeon).", "r²SCAN single point, 2 runs (16 atoms): 20 s (120 k-points, light settings) and 23 s (36 k-points, spin-polarised) on 4 vCPUs (AMD EPYC).", "r²SCAN single point, 3 runs (16 atoms): from 12 s (120 k-points, spin-polarised, light settings) to 20 s (320 k-points) on 16 vCPUs (AMD EPYC), summing to 45 s.", "r²SCAN relaxation (16 atoms, 144 k-points, 6 steps): 18 s on 16 vCPUs (AMD EPYC).", "r²SCAN single point with band energies (16 atoms, 150 k-points, bands at 165 k-points): 25 s on 16 vCPUs (AMD EPYC).", "r²SCAN single point with density of states (16 atoms, 64 k-points, 512-point k-mesh for the density of states): 17 s on 16 vCPUs (AMD EPYC).", "r²SCAN+SOC single point with density of states (16 atoms, 64 k-points, 512-point k-mesh for the density of states): 59 s on 16 vCPUs (AMD EPYC).", "Together these used 47 vCPU-minutes."]}}